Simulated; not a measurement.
{"formula": "SrLaAgS3", "space_group": "Pnma", "property": "refractive index and optical absorption", "method": {"name": "r²SCAN+rVV10 by independent particles, moved to HSE06's gap, without excitons, local fields, phonons or spin–orbit coupling", "program": "dft", "known_error": "In our tests on 54 crystals with direct gaps over 1.2 eV, it missed the refractive index measured below the gap by 3% on average, while Abbe numbers were about a quarter too high, and absorption near the edge was often only half the measured."}, "notes": ["r²SCAN+rVV10 misplaces the f levels of La, so the transitions from or to them are unreliable.", "The onsets share the error of HSE06's gap. In our tests on 80 compounds of Cu or Ag, HSE06 missed the measured gap by 0.35 eV on average, and was usually too narrow.", "The remaining notes are on the crystal's structure and ground state.", "r²SCAN+rVV10 puts Cu's and Ag's filled d levels too high, so such a compound's gap is typically 0.6 to 1.1 eV too narrow, and can close."], "values": {"refractive_index_at_long_wavelengths": 2.39, "electronic_permittivity": 5.72, "refractive_index_at_589_nm": 2.55, "refractive_index_at_589_nm_by_polarisation": {"along a": 2.52, "along b": 2.57, "along c": 2.56}, "birefringence_at_long_wavelengths": 0.038, "birefringence_at_589_nm": 0.052, "abbe_number": null, "onset_of_direct_absorption_at_1_per_μm_eV": 2.61, "onset_above_band_gap_eV": 0.17, "onset_of_direct_absorption_at_10_per_μm_eV": 3.52, "direct_absorption_at_589_nm_per_μm": 0, "efficiency_of_an_ideal_solar_cell_0.5_μm_thick_by_direct_absorption_percent": 8.5}, "structure": {"cell": {"a": 13.469, "b": 4.126, "c": 10.883}, "sites": [["Ag", "4c", 0.0014, 0.25, 0.0878], ["Sr", "4c", 0.2717, 0.25, 0.5395], ["La", "4c", 0.4837, 0.25, 0.827], ["S", "4c", 0.1161, 0.25, 0.8832], ["S", "4c", 0.1465, 0.25, 0.2379], ["S", "4c", 0.3907, 0.25, 0.0645]], "relaxed_in": "r²SCAN+rVV10", "starting_structure": "a calculated one from the Open Quantum Materials Database"}, "ground_state": {"method": "r²SCAN+rVV10", "program": "dft", "energy_above_hull_meV_per_atom": 70, "magnetic_order": "none"}, "notes_on_the_results": {"notes": ["Every transition is moved up by 0.52 eV, which makes the least direct gap 2.44 eV, as in HSE06. That is also its band gap.", "The transition across r²SCAN+rVV10's least direct gap, at Γ, is forbidden or nearly so: its Kane energy 2|p|²/m is under 0.01 eV. The first transition at that point whose mean Kane energy is 1 eV or more lies 1.19 eV higher.", "Some polarisation reaches 1 per μm at 2.56 eV, and at 2.85 eV all of them do, a spread of 0.29 eV. By axis, it is first reached at 2.85 eV along a, 2.56 eV along b and 2.83 eV along c. In between, the strongest absorption falls back to 1.5 per μm, at 2.80 eV.", "Up to 9 eV, the mean ε₂, smoothed by 0.1 eV, has peaks of 7.3 at 4.7 eV and 7.1 at 7.2 eV.", "The mean index rises by 0.1738 from 656 to 486 nm, for an Abbe number of 8.9, which doesn't count, since the crystal absorbs at or near those wavelengths.", "Sunlight (AM1.5G) offers 6.9 mA/cm² above the band gap of 2.44 eV, of which a film 500 nm thick on a mirror, with no reflection at its front, absorbs 4.3. With only the radiative loss of a perfect absorber with that gap, a film's efficiency would be 8.5%."]}, "run_times": {"this_property": ["HSE06 single point with band energies (24 atoms, 24 k-points, bands at 2 k-points): 21 s on 32 vCPUs (AMD EPYC).", "r²SCAN+rVV10 single point with independent-particle optics (24 atoms, 32 k-points, 294 bands, k·p interpolation between the k-points): 1.8 min on 4 vCPUs (AMD EPYC).", "r²SCAN+rVV10 single point with independent-particle optics (24 atoms, 32 k-points, 1 k-point for the optics, 110 empty bands): 40 s on 4 vCPUs (AMD EPYC).", "Together these used 21 vCPU-minutes."]}}